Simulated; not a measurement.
{"title": "HBr turning OH into H₂O, on amorphous Ta₂O₅ with 4.7 OH per nm²", "sort": "an anion's removal by an acid", "process": "chemical etching, by neutral molecules or atoms in a vacuum, with no ions, light or solvent", "equation": "*Ta + *OH + HBr(g) → *Ta–Br + H₂O(g)", "notation": "A star marks an atom that is bound to the rest of the solid, a dot a dangling bond, and (g) one molecule or atom in the gas.", "surface": "amorphous Ta₂O₅ with 4.7 OH per nm².", "molecules": ["HBr, hydrogen bromide"], "series": [{"series": "A molecule parts over two of the surface's atoms (the proton's relay: none; the surface: amorphous Ta₂O₅ with 4.7 OH per nm²; the atoms to which its halves are drawn: Ta and OH)", "what_changes": "the etchant", "here": "HBr"}, {"series": "A molecule parts over two of the surface's atoms (the etchant: HBr; the proton's relay: none; the atoms to which its halves are drawn: a cation and OH)", "what_changes": "the surface and its site", "here": "amorphous Ta₂O₅ with 4.7 OH per nm²; Ta and OH"}], "method": {"slab": "The slab was cut from a glass that the learned potential PET-MAD-S 1.6 quenched from the melt, and that r²SCAN+rVV10 relaxed to zero stress. Its lower part is held, and carries three split water molecules. That potential placed the water, and annealed the slab, and r²SCAN+rVV10 then chose among several forms. For this record DFT relaxed all but the 49 held atoms of the slab's 102 (Ta₂₄H₁₂O₆₆), in a periodic cell of 11.13 by 11.42 Å at 92° (1.27 nm²) that is 27.5 Å high. The cell's sides and the held atoms' places were set beforehand, with our DFT code, another plane-wave PAW code.", "dft": "Plane-wave PAW DFT in VASP 6.6.1, with a cutoff of 500 eV, the Γ point alone, Gaussian smearing of 0.01 eV and a dipole correction. Each gas is one molecule in a box, at the same cutoff. The PAW datasets are VASP's Br_GW, H_GW, O_GW_new and Ta_sv_GW, whose projectors are applied in real space on slabs. Structures were converged on r²SCAN+rVV10's own forces, to 0.03 eV/Å unless a doubt says otherwise, by our optimiser, in which a learned potential only chooses the next point. Each energy is then a single point from a fresh start, with its total moment held at a whole number. Where a closed shell on a slab had orbitals that polarise easily, or a narrow gap, a start with opposed moments was tried too, and a triplet if that won, if the gap was narrow or, in r²SCAN+rVV10, if one atom had filled and empty levels close together. A molecule with a small gap was tried at other total moments. Other methods began from r²SCAN+rVV10's moments, and on a slab kept an open shell's total. The lowest state is given, and that search can miss a lower one. The values in HSE06-D3(BJ), rev-vdW-DF2 and RPBE are such single points on r²SCAN+rVV10's structures, and not those methods' own minima or saddles. RPBE has no dispersion term, so can put a state that dispersion binds, as it does a large adsorbed molecule, far too high. Short launches in RPBE start each run, seed its spins, and print the charges of r²SCAN+rVV10's orbitals, which they then hold still. Their energies and forces, of which VASP can warn, aren't used. HSE06's exact exchange is on VASP's coarser grid (PRECFOCK = Fast), which by an estimate puts about 1% of such cases off by 0.02 to 0.05 eV, or over 10% of a small value.", "search": "Paths were searched with the potential PET-MAD (PET-MAD-S 1.6, learned from r²SCAN without spin), with D3(BJ) added. From 10 choices of reacting atoms it relaxed 220 poses with the bonds half made, tried to climb from 29 of them to saddles, and drove the bonds from 16 other starts, and found 35 paths, repeats included. The choices were of these sorts: over two bonded atoms; over two atoms that aren't bonded. 5 of the lowest paths were then tried in DFT. The record gives one that runs downhill from the gas if there is one, and otherwise the lowest, preferring those without side reactions. Each saddle has a negative curvature in DFT, and was followed down on both sides. A lower path, or another reaction altogether, may exist. Any barrier between the gas and the path's start wasn't searched for in DFT. Beside those counts, a second search from 40 new starts, with another learned potential, offered DFT two further paths. The lowest product was also sought by a second search, from new starts. DFT also relaxed an adsorbed form that an earlier search had met on this surface, for this step or another. That gave the adsorbed complex, in which the gas lies 5.0 Å from the nearest of the surface's reacting atoms.", "zero_point_terms": "They are harmonic, from the vibrations of 12 atoms at and around the reacting bonds, with all the others held. DFT's are from central differences of 0.03 Å, which soften the turning of an X–H, so that a free H₂'s or HF's reads up to about 200i cm⁻¹. "}, "known_errors": ["This sort of step hasn't been checked against measurements. Where 17 saddles from the same search were set against experiments, mostly for small molecules on silicon and metals, r²SCAN+rVV10's energy from the gas was off by 0.38 eV on average (70% of their mean size), and too low in 16. These checks, and any counts of repeated searches, are from calculations in our DFT code, another code. The quickest 26 of 28 steps that were searched afresh in both codes had the same sort of outcome, though in one a search found only a part of the path. Their r²SCAN+rVV10 barriers and other energies differed by a mean 0.018 eV (under 2%), and by at most 0.05 eV but for two reaction energies (0.13 and 0.28 eV), whose searches probably found different products. The other 2 weren't compared.", "In a random 44 steps with a whole barrier, a harder search from another seed moved that by a mean 0.04 eV (3%), and lowered no highest saddle by over 0.05 eV, but in two it found only a barrier 0.3 or 0.5 eV (5 or 48%) higher. Of eight with a partial or stray path, it lowered one by 1.05 eV (75% of those barriers' mean). Of 11 with no barrier, it gave a saddle in one. ", "Energies are electronic ones, extrapolated to no smearing, with no zero-point, thermal or entropy terms and no spin–orbit coupling. They hold for this slab and coverage, and the slab's size wasn't varied for this case."], "doubts": ["This is one patch of 1.3 nm² of one glass, whose sites differ from each other and from other patches'.", "Some of these results are doubtful; see the notes after them."], "reacting_bonds": {"mechanism_searched": "The molecule's Br goes to Ta. Its H goes to OH, which leaves as H₂O.", "site_and_mechanism": "over two bonded atoms", "bonds_to_form": ["Ta77–Br103", "O94–H104"], "bonds_to_break": ["Br103–H104"], "bonds_free_to_break_or_stay": ["O94–Ta77"]}, "outcome": "One saddle was found on the path. The step's largest rise is from the path's start to the products apart.", "values": [{"quantity": "barrier, for a later part of the step", "definition": "The energy of the saddle less that of the path's start.", "eV": {"r²SCAN+rVV10": 0.42, "HSE06-D3(BJ)": 0.43, "rev-vdW-DF2": 0.39, "RPBE": 0.27}, "agreement": "The slab's 3 methods with dispersion span 0.04 eV, or 10% of r²SCAN+rVV10's value.", "zero_point_term_to_add_eV": {"r²SCAN+rVV10": 0.01}}, {"quantity": "saddle's energy from the gas, for a later part of the step", "definition": "The energy of the saddle less that of the reactants apart. It's negative where the saddle lies below the gas's level.", "eV": {"r²SCAN+rVV10": -0.43, "HSE06-D3(BJ)": -0.47, "rev-vdW-DF2": -0.39, "RPBE": -0.08}, "agreement": "The slab's 3 methods with dispersion agree on the sign, and span 0.08 eV, or 19% of r²SCAN+rVV10's value. RPBE, without dispersion, has the same sign as r²SCAN+rVV10.", "zero_point_term_to_add_eV": {"r²SCAN+rVV10": 0.15}}, {"quantity": "reverse barrier, for a part of the step", "definition": "The energy of the saddle less that of the path's end.", "eV": {"r²SCAN+rVV10": 0.15, "HSE06-D3(BJ)": 0.13, "rev-vdW-DF2": 0.13, "RPBE": 0.06}, "agreement": "The slab's 3 methods with dispersion span 0.02 eV, or 13% of r²SCAN+rVV10's value.", "zero_point_term_to_add_eV": {"r²SCAN+rVV10": -0.02}}, {"quantity": "largest rise", "definition": "Each method's own largest rise from one state to a later one, between the reactants and the products, among the states that it calculated. In r²SCAN+rVV10 it's from the path's start to the products apart. In r²SCAN+rVV10 its surface after the step lies 0.17 eV above the lowest product found, so a better way to the gas may need up to that much less.", "eV": {"r²SCAN+rVV10": 0.54, "HSE06-D3(BJ)": 0.45, "rev-vdW-DF2": 0.48, "RPBE": 0.27}, "agreement": "The slab's 3 methods with dispersion span 0.09 eV, or 17% of r²SCAN+rVV10's value.", "zero_point_term_to_add_eV": {"r²SCAN+rVV10": -0.07}}, {"quantity": "adsorption energy", "definition": "The energy of the adsorbed complex less that of the reactants apart. It's negative where the gas binds, before it reacts. Only places near the reacting sites were searched.", "eV": {"r²SCAN+rVV10": -0.45, "HSE06-D3(BJ)": -0.52, "rev-vdW-DF2": -0.4, "RPBE": 0.07}, "agreement": "The slab's 3 methods with dispersion agree on the sign, and span 0.12 eV, or 27% of r²SCAN+rVV10's value. RPBE, without dispersion, has the opposite sign to r²SCAN+rVV10.", "zero_point_term_to_add_eV": {"r²SCAN+rVV10": 0.03}}, {"quantity": "reaction energy", "definition": "The energy of the products apart less that of the reactants apart. It's negative where the step releases energy. The surface after was relaxed from this path's end, and may not be in its lowest form.", "eV": {"r²SCAN+rVV10": -0.31, "HSE06-D3(BJ)": -0.45, "rev-vdW-DF2": -0.3, "RPBE": -0.31}, "agreement": "The slab's 3 methods with dispersion agree on the sign, and span 0.15 eV, or 48% of r²SCAN+rVV10's value. RPBE, without dispersion, has the same sign as r²SCAN+rVV10.", "zero_point_term_to_add_eV": {"r²SCAN+rVV10": 0.07}}, {"quantity": "reaction energy to the lowest product found", "definition": "The same equation's energy, to the lowest product of a separate search over sites and conformers, which a learned potential proposed and DFT relaxed. No path to that product was calculated. This case's series take this value. Its route or site: over two bonded atoms. In it Ta76 is bonded to O80, O58, O81, O55, O65 and Br103; Br103 is bonded to Ta76.", "eV": {"r²SCAN+rVV10": -0.48, "HSE06-D3(BJ)": -0.68, "rev-vdW-DF2": -0.48, "RPBE": -0.42}, "agreement": "The slab's 3 methods with dispersion agree on the sign, and span 0.20 eV, or 42% of r²SCAN+rVV10's value. RPBE, without dispersion, has the same sign as r²SCAN+rVV10."}, {"quantity": "reaction energy before anything leaves", "definition": "The energy of the path's end less that of the reactants apart.", "eV": {"r²SCAN+rVV10": -0.58, "HSE06-D3(BJ)": -0.6, "rev-vdW-DF2": -0.51, "RPBE": -0.14}, "agreement": "The slab's 3 methods with dispersion agree on the sign, and span 0.09 eV, or 16% of r²SCAN+rVV10's value. RPBE, without dispersion, has the same sign as r²SCAN+rVV10.", "zero_point_term_to_add_eV": {"r²SCAN+rVV10": 0.18}}, {"quantity": "desorption energy of what leaves", "definition": "The energy of the products apart less that of the path's end. It includes the surface's relaxation afterwards, and no barrier to it was searched for. In r²SCAN+rVV10 its surface after the step lies 0.17 eV above the lowest product found, so a better way to the gas may need up to that much less.", "eV": {"r²SCAN+rVV10": 0.27, "HSE06-D3(BJ)": 0.15, "rev-vdW-DF2": 0.21, "RPBE": -0.17}, "agreement": "The slab's 3 methods with dispersion agree on the sign, and span 0.12 eV, or 44% of r²SCAN+rVV10's value. RPBE, without dispersion, has the opposite sign to r²SCAN+rVV10.", "zero_point_term_to_add_eV": {"r²SCAN+rVV10": -0.11}}], "notes": ["No rate is given, since the barrier or the vibrations that were calculated don't support one."], "states": {"about": "All of these are r²SCAN+rVV10's, unless a key names another method. An atom's number is its place in the cell, and a bonded neighbour is any atom within about 1.3 times the sum of the covalent radii, which at a saddle can be a mere contact. Energies count from the surface before the step, with any arriving gas far away. An imaginary wavenumber is from DFT's curvature along a direction that the optimiser's model gave, so its size is roughly a lower limit. Stiff vibrations are the harmonic ones above 1300 cm⁻¹, of the atoms around the reacting bonds alone. A slab's gap and edges are those of the whole thin slab at its k-points, surface states and underside included, so they aren't the material's own. Where a molecule has no bound empty level, its LUMO is a state of its box. The dipole is the whole cell's, and is positive where its positive end is on top. Bader's charges are from VASP's smooth valence density, in basins that critic2 found, and in tests lay up to 0.23 e from those of our DFT code (about 6% of Si's, and 10% of H's). ", "in_order": [{"state": "the surface before the step", "is": "a minimum", "lengths_Å": {"O94–Ta77": 1.93}, "stiff_vibrations_per_cm": [3735, 3814, 3840], "bonded_neighbours_Å": {"Ta77": "O69 1.86, O68 1.90, O94 1.93, O67 1.97, O79 2.16, O84 2.17", "O94": "H95 0.96, Ta77 1.93"}, "bader_charges_e": {"Ta77": 2.98, "O94": -1.24}, "gap_eV": {"r²SCAN+rVV10": 3.73, "HSE06-D3(BJ)": 4.8}, "band_edges_from_the_vacuum_eV": {"r²SCAN+rVV10": {"highest_filled": -6.64, "lowest_empty": -2.91}, "HSE06-D3(BJ)": {"highest_filled": -7.42, "lowest_empty": -2.62}}, "dipole_e_Å": 0.36}, {"state": "the arriving gas", "is": "a molecule of HBr", "lengths_Å": {"Br103–H104": 1.42}, "stiff_vibrations_per_cm": [2650], "bonded_neighbours_Å": {"Br103": "H104 1.42", "H104": "Br103 1.42"}, "bader_charges_e": {"Br103": -0.13, "H104": 0.13}, "homo_lumo_gap_eV": {"r²SCAN+rVV10": 6.77, "HSE06-D3(BJ)": 7.31}}, {"state": "the adsorbed complex", "is": "a minimum off the path, the lowest that was found with the gas whole, which may lie at another site", "energy_eV": -0.45, "lengths_Å": {"Br103–H104": 1.46, "H104–O70": 1.74, "H104–Ta83": 3.07}, "stiff_vibrations_per_cm": [2110, 3734, 3796, 3842], "bonded_neighbours_Å": {"O70": "Ta83 1.93, Ta60 1.99", "Ta83": "O100 1.90, O80 1.90, O70 1.93, O73 2.03, O64 2.08, O84 2.09", "Br103": "H104 1.46", "H104": "Br103 1.46"}, "bader_charges_e": {"O70": -1.2, "Ta83": 3.0, "Br103": -0.3, "H104": 0.27, "sum over the atoms from the gas": -0.03}, "gap_eV": {"r²SCAN+rVV10": 3.74, "HSE06-D3(BJ)": 4.72}, "dipole_e_Å": 0.22}, {"state": "the path's start", "is": "a minimum", "energy_eV": -0.85, "lengths_Å": {"Ta77–Br103": 4.12, "O94–H104": 1.03, "Br103–H104": 2.06, "O94–Ta77": 2.2}, "stiff_vibrations_per_cm": [1608, 2651, 3006, 3161, 3764], "bonded_neighbours_Å": {"Ta77": "O69 1.85, O67 1.88, O68 1.90, O84 2.10, O79 2.13, O94 2.20", "O94": "H95 0.97, H104 1.03, Ta77 2.20", "Br103": "none", "H104": "O94 1.03"}, "bader_charges_e": {"Ta77": 2.95, "O94": -1.3, "Br103": -0.69, "H104": 0.65, "sum over the atoms from the gas": -0.04}, "gap_eV": {"r²SCAN+rVV10": 3.15, "HSE06-D3(BJ)": 3.94}, "dipole_e_Å": -0.12}, {"state": "the saddle", "is": "a saddle", "energy_eV": -0.43, "lengths_Å": {"Ta77–Br103": 3.35, "O94–H104": 0.99, "Br103–H104": 2.15, "O94–Ta77": 2.26}, "angles_deg": {"H104–Br103–Ta77": 53, "O94–Ta77–Br103": 61, "Br103–H104–O94": 141, "Ta77–O94–H104": 105}, "stiff_vibrations_per_cm": [1563, 3175, 3367, 3510, 3782], "bonded_neighbours_Å": {"Ta77": "O69 1.86, O68 1.91, O67 1.92, O84 2.08, O79 2.14, O94 2.26", "O94": "H95 0.97, H104 0.99, Ta77 2.26", "Br103": "none", "H104": "O94 0.99"}, "bader_charges_e": {"Ta77": 2.95, "O94": -1.32, "Br103": -0.7, "H104": 0.67}, "gap_eV": {"r²SCAN+rVV10": 3.19, "HSE06-D3(BJ)": 3.99}, "dipole_e_Å": -0.22}, {"state": "the path's end", "is": "a minimum", "energy_eV": -0.58, "lengths_Å": {"Ta77–Br103": 2.75, "O94–H104": 0.97, "Br103–H104": 2.39, "O94–Ta77": 2.31}, "stiff_vibrations_per_cm": [1531, 3633, 3695, 3744, 3801], "bonded_neighbours_Å": {"Ta77": "O69 1.90, O68 1.91, O67 1.95, O84 2.10, O79 2.15, O94 2.31, Br103 2.75", "O94": "H95 0.96, H104 0.97, Ta77 2.31", "Br103": "Ta77 2.75", "H104": "O94 0.97"}, "bader_charges_e": {"Ta77": 2.92, "O94": -1.3, "Br103": -0.64, "H104": 0.68}, "gap_eV": {"r²SCAN+rVV10": 3.69, "HSE06-D3(BJ)": 4.61}, "dipole_e_Å": 0.13}, {"state": "the surface after the step", "is": "a minimum", "lengths_Å": {"Ta77–Br103": 2.55}, "stiff_vibrations_per_cm": [3735, 3812], "bonded_neighbours_Å": {"Ta77": "O69 1.85, O68 1.90, O67 1.93, O84 2.12, O79 2.18, Br103 2.55", "Br103": "Ta77 2.55"}, "bader_charges_e": {"Ta77": 2.88, "Br103": -0.6}, "gap_eV": {"r²SCAN+rVV10": 3.71, "HSE06-D3(BJ)": 4.61}, "band_edges_from_the_vacuum_eV": {"r²SCAN+rVV10": {"highest_filled": -7.23, "lowest_empty": -3.53}, "HSE06-D3(BJ)": {"highest_filled": -7.84, "lowest_empty": -3.23}}, "dipole_e_Å": -0.05}, {"state": "the leaving gas", "is": "a molecule of H₂O", "lengths_Å": {"O94–H104": 0.96}, "stiff_vibrations_per_cm": [1637, 3784, 3887], "bonded_neighbours_Å": {"O94": "H104 0.96, H95 0.96", "H104": "O94 0.96"}, "bader_charges_e": {"O94": -1.24, "H104": 0.62}, "homo_lumo_gap_eV": {"r²SCAN+rVV10": 7.2, "HSE06-D3(BJ)": 7.96}}]}, "structures": {"about": "Positions in Å of the reacting groups and the atoms that hold them, with the vacuum along +z. The minima and saddles are r²SCAN+rVV10's. The slab is periodic in its plane, so two bonded atoms may be printed a cell apart.", "the path's start": "O67 7.16 -0.02 14.14; O68 7.32 2.02 16.25; O69 4.81 0.79 15.44; Ta77 6.54 0.32 15.89; O79 8.39 -0.71 16.13; O84 5.83 -1.64 16.17; O94 6.55 0.11 18.08; H95 5.69 0.13 18.52; Br103 7.75 -2.69 18.43; H104 6.98 -0.78 18.38", "the saddle": "O67 7.13 -0.06 14.22; O68 7.37 1.99 16.36; O69 4.89 0.80 15.32; Ta77 6.54 0.31 16.00; O79 8.47 -0.61 16.10; O84 5.80 -1.61 16.27; O94 5.38 0.76 17.90; H95 4.46 0.49 17.83; Br103 7.44 -1.17 18.87; H104 5.82 0.21 18.60", "the path's end": "O67 7.11 -0.11 14.34; O68 7.39 2.00 16.33; O69 4.90 0.75 15.32; Ta77 6.55 0.30 16.16; O79 8.48 -0.64 16.14; O84 5.72 -1.63 16.34; O94 5.11 1.21 17.73; H95 4.20 1.16 17.41; Br103 7.25 -0.40 18.73; H104 5.19 0.80 18.61"}, "notes_on_the_results": {"doubts": ["At the path's start Br103–H104 parted already. No saddle was located for that, and one may lie higher.", "One of the adsorbed forms that were tried reacted as DFT relaxed it, by this step or another, so there may be a way with no barrier."]}, "run_times": ["search for the step's paths with the learned potential PET-MAD and D3(BJ) (104 atoms): 4,302 s on 16 vCPUs (AMD EPYC).", "starts for a second search with the learned potential PET-MAD and D3(BJ) (104 atoms): 473 s on 8 vCPUs (AMD EPYC).", "searches for saddles and their ends with a learned potential, and not DFT (104 atoms): 59 s on one shared H100.", "single points on a second search's paths with the learned potential PET-MAD and D3(BJ) (104 atoms): 241 s on 4 vCPUs (Intel Xeon).", "r²SCAN+rVV10 relaxation in VASP, with the learned potential PET-MAD choosing the steps, 12 runs (101 to 104 atoms): 384 to 2,746 s each on 32 vCPUs (AMD EPYC, Intel Xeon).", "r²SCAN+rVV10 single point in VASP, after a rough start in RPBE, 15 runs (101 to 104 atoms): 242 to 468 s each on 32 vCPUs (AMD EPYC).", "r²SCAN+rVV10 relaxation of a molecule in VASP, with the learned potential PET-MAD choosing the steps, 2 runs (2 to 3 atoms): 61 to 66 s each on 8 vCPUs (AMD EPYC).", "r²SCAN+rVV10 single point of a molecule in VASP, after a rough start in RPBE, 2 runs (2 to 3 atoms): 95 to 114 s each on 8 vCPUs (AMD EPYC).", "r²SCAN+rVV10 search for saddles and their ends in VASP, with the learned potential PET-MAD choosing the steps, 3 runs (104 atoms): 2,277 to 9,414 s each on 32 vCPUs (AMD EPYC).", "search for the lowest product with the learned potential PET-MAD and D3(BJ) (104 atoms): 343 s on 16 vCPUs (Intel Xeon).", "first guesses at the step's saddles with the learned potential PET-MAD and D3(BJ) (104 atoms): 279 s on 16 vCPUs (Intel Xeon).", "relaxations with a learned potential, and not DFT (101 atoms): 32 s on one shared H100.", "checks of the proposed structures with the learned potential PET-MAD and D3(BJ) (104 atoms): 74 s on 8 vCPUs (AMD EPYC).", "relaxations with the learned potential PET-MAD and D3(BJ) (101 atoms): 115 s on 8 vCPUs (AMD EPYC).", "rev-vdW-DF2 single point in VASP, after a rough start in RPBE, 7 runs (101 to 104 atoms): 223 to 1,014 s each on 16 vCPUs (AMD EPYC, Intel Xeon).", "RPBE single point in VASP, after a rough start in RPBE, 7 runs (101 to 104 atoms): 187 to 773 s each on 16 vCPUs (AMD EPYC, Intel Xeon).", "HSE06-D3(BJ) single point in VASP, after a rough start in RPBE, 7 runs (101 to 104 atoms): 842 to 1,278 s each on 32 vCPUs (AMD EPYC, Intel Xeon).", "rev-vdW-DF2 single point of a molecule in VASP, after a rough start in RPBE, 2 runs (2 to 3 atoms): 32 to 36 s each on 8 vCPUs (AMD EPYC).", "RPBE single point of a molecule in VASP, after a rough start in RPBE, 2 runs (2 to 3 atoms): 15 to 21 s each on 8 vCPUs (AMD EPYC).", "HSE06-D3(BJ) single point of a molecule in VASP, after a rough start in RPBE, 2 runs (2 to 3 atoms): 23 to 35 s each on 8 vCPUs (AMD EPYC).", "r²SCAN+rVV10 force constants by finite differences in VASP, 6 runs (101 to 104 atoms): 5,783 to 8,742 s each on 32 vCPUs (AMD EPYC, Intel Xeon).", "r²SCAN+rVV10 force constants by finite differences in VASP, 2 runs (2 to 3 atoms): 238 to 455 s each on 8 vCPUs (AMD EPYC)."]}